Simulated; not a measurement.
{"formula": "Co2ZrGe4O12", "space_group": "P4/nbm", "property": "band gap", "method": {"name": "HSE06, without phonons or spin–orbit coupling", "program": "dft", "known_error": "In our tests on 44 magnetic insulators of 3d metals, HSE06 missed the measured gap, mostly an edge of absorption, by 0.7 eV on average, and was usually too wide."}, "notes": ["Excitations within a partly filled d shell can absorb light far below this gap.", "The remaining notes are on the crystal's structure and ground state.", "r²SCAN+U can choose the wrong magnetic order, or give one to a crystal that really has none."], "structure": {"origin_choice": 2, "cell": {"a": 9.583, "c": 4.789}, "sites": [["Co", "4e", 0, 0, 0], ["Zr", "2a", 0.25, 0.25, 0], ["Ge", "8l", 0.5169, 0.25, 0.5], ["O", "8m", 0.1272, 0.8728, 0.3254], ["O", "16n", 0.0728, 0.1639, 0.2365]], "relaxed_in": "r²SCAN+U (U = 2.3 eV on Co)", "starting_structure": "a calculated one from the Open Quantum Materials Database"}, "values": {"band_gap_eV": 4.09, "gap_type": "direct", "valence_top_at": "Γ", "conduction_bottom_at": "Γ", "least_direct_gap_eV": 4.09, "sizes_of_the_largest_moments_within_atomic_spheres_μB": {"Co": 2.63}}, "ground_state": {"method": "r²SCAN+U", "program": "dft", "energy_above_hull_meV_per_atom": 0, "band_gap_eV": 3.14, "magnetic_order": "antiferromagnetic"}, "run_times": {"this_property": ["HSE06 single point with band energies (38 atoms, 12 k-points, bands at 3 k-points, spin-polarised): 2.6 min on 16 vCPUs (AMD EPYC)."]}}